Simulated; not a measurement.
{"material": "amorphous Fe₆₀Co₂₀B₂₀", "nominal_atomic_percent": {"B": 20, "Co": 20, "Fe": 60}, "how_its_cells_were_made": "The learned potential PET-OMat-S 1.0 cooled 4 melts of about 100 atoms (starting temperature 2600 to 2900 K) at 72 to 78 K/ps, with its pressure corrected to DFT's, to 45% of their starting temperature, and then to 300 K in a few ps. VASP, in r²SCAN at one k-point, with collinear spin from a ferromagnetic start, then relaxed each glass's atoms and volume at 0 K. So fast a quench leaves more disorder than a real glass has, and the composition may really crystallise or unmix.", "cell": "Number 4 of 4. One cell's values scatter about the glass's.", "atoms_in_the_cell": {"B": 20, "Co": 20, "Fe": 60}, "structure": {"method": "A learned potential's quench, relaxed in r²SCAN by VASP.", "cubic_cell_side_angstrom": 10.147, "positions_angstrom": {"B": [[5.31, 7.76, 7.62], [9.84, 0.04, 5.16], [9.12, 6.31, 6.36], [6.63, 4.11, 8.49], [6.72, 8.08, 0.75], [8.18, 8.93, 7.84], [0.94, 4.91, 2.7], [0.44, 3.45, 5.36], [9.2, 1.6, 8.57], [5.0, 2.01, 1.19], [8.46, 3.55, 1.44], [7.26, 9.73, 2.97], [6.14, 5.31, 2.09], [1.8, 6.2, 7.94], [7.84, 4.89, 2.37], [3.0, 9.64, 8.19], [5.59, 0.81, 5.37], [7.53, 6.19, 5.61], [4.56, 3.58, 6.26], [3.67, 8.7, 3.06]], "Co": [[3.69, 0.16, 6.34], [1.72, 9.15, 2.3], [1.78, 3.14, 3.63], [7.85, 2.78, 7.53], [8.16, 9.31, 1.11], [7.5, 0.23, 4.84], [3.42, 2.43, 10.07], [1.62, 6.47, 1.2], [0.12, 2.8, 1.69], [8.28, 5.26, 8.08], [9.58, 5.37, 1.48], [7.29, 7.26, 7.23], [8.94, 0.42, 6.93], [4.17, 8.33, 9.25], [3.86, 2.82, 2.63], [5.03, 6.74, 3.2], [5.71, 8.76, 2.26], [0.26, 2.58, 7.28], [9.14, 3.72, 3.54], [9.3, 9.05, 3.36]], "Fe": [[7.03, 7.94, 4.34], [2.95, 0.55, 3.7], [3.41, 7.81, 1.26], [4.69, 4.26, 0.86], [7.24, 4.83, 0.27], [3.13, 7.08, 4.56], [10.12, 8.0, 0.9], [9.05, 8.36, 5.74], [2.45, 3.49, 6.2], [4.0, 0.13, 1.49], [9.04, 6.18, 4.11], [0.46, 4.98, 6.99], [1.57, 5.18, 4.72], [0.86, 7.13, 3.33], [4.01, 2.1, 5.01], [6.45, 8.69, 9.1], [0.45, 1.06, 3.49], [2.71, 1.62, 7.83], [5.37, 6.82, 5.74], [2.13, 10.04, 10.01], [9.76, 7.43, 8.01], [6.18, 2.61, 9.73], [6.22, 4.67, 6.57], [6.5, 3.16, 2.24], [9.54, 9.66, 9.25], [8.39, 1.74, 0.32], [8.25, 1.46, 2.77], [6.31, 9.42, 6.68], [0.4, 5.79, 9.48], [2.08, 1.59, 1.66], [1.55, 9.11, 4.83], [3.24, 5.88, 9.63], [9.03, 2.01, 5.23], [7.25, 0.65, 8.58], [1.47, 1.39, 5.63], [7.68, 6.99, 2.17], [8.61, 4.3, 5.82], [1.8, 7.94, 8.99], [3.42, 5.52, 6.76], [0.02, 0.34, 1.29], [1.09, 9.68, 7.27], [8.18, 7.04, 9.81], [3.38, 8.01, 6.85], [6.73, 5.17, 4.09], [9.42, 3.72, 9.51], [5.6, 1.1, 3.22], [1.84, 4.05, 0.84], [4.35, 4.58, 4.46], [5.72, 6.0, 8.64], [5.61, 1.9, 7.12], [3.1, 5.39, 2.59], [0.88, 1.89, 9.59], [5.41, 6.63, 0.72], [6.55, 2.78, 4.9], [1.95, 3.99, 8.58], [4.83, 9.16, 4.6], [4.46, 3.77, 8.33], [1.09, 7.14, 6.1], [4.69, 0.61, 9.09], [6.37, 0.53, 0.93]]}}, "density": {"method": "The volume that VASP's r²SCAN gave after the learned potential's quench.", "known_error": "Against 31 measured amorphous metals it was 3% high on average, and its root-mean-square error in a change was 9%.", "g_per_cm3": 7.54}}